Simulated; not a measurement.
{"formula": "Cs4Mg3H10", "space_group": "Cmce", "property": "point defect", "of": {"defect": "H vacancy", "site": ["H", "8f", 0, 0.2553, 0.3535]}, "method": {"name": "HSE06 supercell at one k-point, with the atoms held where r²SCAN left them after a search in PBEsol, and corrected for its size", "program": "VASP 6.6.1, with our DFT code for the band gap and the permittivities, and pydefect 0.10.1 for the correction", "known_error": "Seven anion vacancies' levels were 0.5 eV from measured ones on average."}, "notes": ["The remaining notes are on the crystal's structure and ground state.", "The measured crystal that matches it was made under high pressure, and may be only metastable at normal pressure.", "The gap in r²SCAN is typically 20 to 30% too narrow, by our tests."], "caution": "Some of these results are doubtful; see the notes after them.", "structure": {"cell": {"a": 6.236, "b": 14.729, "c": 13.708}, "sites": [["Cs", "8f", 0, 0.0464, 0.3609], ["Cs", "8f", 0, 0.2459, 0.1056], ["Mg", "4a", 0, 0, 0], ["Mg", "8f", 0, 0.1168, 0.8441], ["H", "8e", 0.25, 0.3918, 0.25], ["H", "8f", 0, 0.0235, 0.1416], ["H", "8f", 0, 0.2553, 0.3535], ["H", "16g", 0.2056, 0.0945, 0.9603]], "relaxed_in": "r²SCAN", "starting_structure": "a measured one, of the deuterated compound, from the Crystallography Open Database"}, "values": {"host_band_gap_eV": 4.27, "stable_charges": [1, 0, -1], "transition_levels": [{"charges": "+1/0", "above_valence_band_eV": 2.75, "below_conduction_band_eV": 1.52}, {"charges": "0/-1", "above_valence_band_eV": 3.81, "below_conduction_band_eV": 0.46}]}, "ground_state": {"method": "r²SCAN", "program": "our DFT code", "energy_above_hull_meV_per_atom": 0, "magnetic_order": "none"}, "notes_on_the_results": {"notes": ["Charges from +1 to −1 were calculated, in a supercell of 102 atoms whose images lie 11.9 Å apart. There, at one mean-value k-point, away from Γ, VASP relaxed seven defect structures with PBEsol, and then, with r²SCAN, the best at each charge that the defect held. A relaxation stops, often at its first step in the second functional, once it is predicted to gain under 4 meV more in the first or 8 meV in the second, and that gain is counted. One that runs out of steps may have up to 50 meV left. The size correction (after Kumagai and Oba) uses a static permittivity of 7.1 to 9.8 by axis. Of three sites it is on the one that is lowest at a charge of +1, by 0.08 and 0.11 eV in PBEsol. Its other charges were started only there, and on another site its levels may differ. Of the four sites that H has, only three were calculated.", "VASP then ran HSE06 on three of the defect's structures and on the perfect cell, with the atoms held. Those are the states that were stable in r²SCAN or might become so, and the hybrid hasn't tested any other charge. The valence-band top is the perfect cell's highest level, moved by r²SCAN's step from its k-point to the true top, and the gap of 4.3 eV is HSE06's by our DFT code.", "As the Fermi level rises through the gap, the defect's charge goes from +1 to 0, then −1. (+1/0) lies 2.75 eV above the valence-band top and 1.52 eV below the conduction-band bottom. (0/−1) lies 3.81 eV above the valence-band top and 0.46 eV below the conduction-band bottom.", "Counting from the valence-band top, the study from r²SCAN's energies, in the same gap, has (+1/0) at 2.73 eV; (0/−1) at 3.92 eV.", "At a charge of +1, its nearest Mg (at first 1.89 Å away) moves about 0.35 Å outwards. At a charge of 0, with one unpaired electron and 32% of the atoms' spin on one Mg, its nearest Mg (at first 1.89 Å away) moves about 0.05 Å outwards. At a charge of −1, its nearest Mg (at first 1.89 Å away) moves about 0.3 Å inwards.", "HSE06 often makes so wide a gap too narrow, by a few tenths of an eV or, in the widest, by over 2 eV, so levels may lie further from one edge or both than is given, and one just inside the true gap may be missed."]}, "run_times": {"this_property": ["Our DFT code, r²SCAN single point (34 atoms, 16 k-points): 19 s on 4 vCPUs (Intel Xeon).", "Our DFT code, HSE06 single point with band energies (34 atoms, 12 k-points, bands at 2 k-points): 2.5 min on 16 vCPUs (AMD EPYC).", "Our DFT code, r²SCAN single point with band energies (34 atoms, 40 k-points, bands at 4 k-points): 7 s on 16 vCPUs (AMD EPYC).", "Our DFT code, r²SCAN DFPT Γ-point phonons, permittivity and Born charges with their ground state (34 atoms, 16 k-points, further k-points of its own for the field's response): 74 s on 16 vCPUs (AMD EPYC).", "pydefect, finite-size charge corrections, 8 runs: 2 to 3 s each on 4 vCPUs, summing to 18 s.", "Its runs, timed or not, include those on the perfect crystal, and the semilocal search for the defect's structures."]}}